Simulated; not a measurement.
{"formula": "Mg4In3", "space_group": "P6_3/m", "property": "electric field gradients and quadrupole couplings", "method": {"name": "r²SCAN", "program": "dft", "known_error": "In our tests on 74 crystals, 83 quadrupole couplings of various elements lay typically 10% from the measured ones, and within 25% four times in five, though small ones can be far off."}, "notes": ["The gradients are for atoms at rest. Vzz is the tensor's principal value of largest size. A coupling is the size of eQVzz/h, for the isotope's tabulated quadrupole moment Q (Stone, IAEA, INDC(NDS)-0833, 2021). A site's number counts its element's sites in the structure's order.", "Spin–orbit coupling is left out, which can move the gradients at and beside In. In our tests it moved some heavy elements' by next to nothing, and Bi's in Bi₂Se₃ by over half."], "caution": "Some of these results are doubtful; see the notes after them.", "values": {"sites": {"Mg1": {"Vzz_1e21_V_per_m2": 0.48, "asymmetry": 0.0, "isotope": "25Mg", "quadrupole_coupling_size_MHz": 2.32, "highest_NQR_line_MHz": 0.696}, "Mg2": {"Vzz_1e21_V_per_m2": 0.18, "asymmetry": 0.97, "isotope": "25Mg", "quadrupole_coupling_size_MHz": 0.858, "highest_NQR_line_MHz": 0.228}, "In": {"Vzz_1e21_V_per_m2": -2.97, "asymmetry": 0.68, "Vzz_axis": "at right angles to c (towards a neighbouring Mg)", "isotope": "115In", "quadrupole_coupling_size_MHz": 55.5, "highest_NQR_line_MHz": 8.88}}}, "structure": {"cell": {"a": 8.453, "c": 5.204}, "sites": [["Mg", "2c", "1/3", "2/3", 0.25], ["Mg", "6h", 0.037, 0.2336, 0.25], ["In", "6h", 0.4626, 0.3749, 0.25]], "relaxed_in": "r²SCAN", "starting_structure": "a calculated one from the Open Quantum Materials Database"}, "ground_state": {"method": "r²SCAN", "program": "dft", "energy_above_hull_meV_per_atom": 44, "magnetic_order": "none"}, "notes_on_the_results": {"notes": ["At In, a coarser mesh of k-points changes the gradient by 19%.", "By Löwdin's projections, In's p orbital along the axis of Vzz holds 1.01 electrons, and the two across it 0.87 each on average. These counts move charge from anions to cations, so they compare only between sites with like neighbours, and to about 0.03 electron. In our tests an imbalance of under 0.2 electron followed the gradient poorly.", "At Mg1 and Mg2, a coarser mesh of k-points may change the gradient by up to a quarter, or by 0.04 × 10²¹ V/m² where it is small.", "Where the asymmetry is near 1, Vzz's sign and axis say little.", "The remaining notes are on the crystal's structure and ground state.", "Another structure of this formula, one from Alexandria in space group Immm, lies 36 meV per atom below the crystal."]}, "run_times": {"this_property": ["r²SCAN single point with electric field gradients, 2 runs (14 atoms): 8 s (360 k-points) and 22 s (768 k-points) on 16 vCPUs.", "r²SCAN single point (14 atoms, 360 k-points): 17 s on 16 vCPUs (Intel Xeon).", "Together these used 13 vCPU-minutes."]}}